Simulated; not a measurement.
{"formula": "GaNbO4", "space_group": "I-4", "property": "band gap", "method": {"name": "HSE06, without phonons or spin–orbit coupling, but for the values that name the coupling", "program": "dft"}, "caution": "The crystal's structure or ground state is in some doubt; see the notes after the results.", "values": {"band_gap_eV": 6.62, "gap_type": "direct", "valence_top_at": "Γ", "conduction_bottom_at": "Γ", "least_direct_gap_eV": 6.62, "band_gap_with_spin_orbit_eV": 6.62}, "structure": {"cell": {"a": 5.783, "c": 8.394}, "sites": [["Ga", "2a", 0, 0, 0], ["Nb", "2c", 0, 0.5, 0.25], ["O", "8g", 0.0657, 0.2484, 0.1245]], "relaxed_in": "r²SCAN+rVV10", "starting_structure": "a calculated one from the Alexandria database"}, "ground_state": {"method": "r²SCAN+rVV10", "program": "dft", "energy_above_hull_meV_per_atom": 209, "band_gap_eV": 5.5, "magnetic_order": "none"}, "notes_on_the_results": {"notes": ["Spin–orbit coupling doesn't change the gap in r²SCAN on this structure, and so is taken not to change HSE06's.", "The remaining notes are on the crystal's structure and ground state.", "The crystal lies 209 meV per atom above another structure of this formula, one built by analogy with a form of InNbO₄, in space group P2/c.", "Another structure of this formula, one from the Materials Project in space group C2/m, lies 188 meV per atom below the crystal."], "on_the_method": {"known_error": "In our tests on 35 oxides of early transition metals to which it gave over 4 eV, HSE06's gap was always wider than the measured one, mostly an edge of absorption, by 1.0 eV on average."}}, "run_times": {"this_property": ["HSE06 single point with band energies (6 atoms, 4×4×4 k-mesh, bands at 2 k-points): 15 s on 16 vCPUs (AMD EPYC).", "r²SCAN single point, 2 runs (6 atoms): 5 s (4×4×4 k-mesh) and 10 s (300 k-points) on 4 vCPUs (AMD EPYC).", "r²SCAN single point with band energies, 3 runs (6 atoms, 4×4×4 k-mesh): from 6 s (bands at 6 k-points) to 11 s (bands at 75 k-points) on 4 vCPUs (AMD EPYC), summing to 24 s.", "r²SCAN+SOC single point with band energies (6 atoms, 4×4×4 k-mesh, with a search for the band edges over many further k-points): 11 s on 16 vCPUs (AMD EPYC).", "Together these used 9.5 vCPU-minutes.", "Of these, the runs added for a study of the band edges with spin–orbit coupling (methods run: r²SCAN, r²SCAN+SOC) used 5.5 vCPU-minutes.", "A calculation may also rest on runs that weren't added for it."]}}